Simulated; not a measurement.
{"formula": "Ag2GaSbSe4", "space_group": "I-4", "property": "Pockels effect", "method": {"name": "r²SCAN perturbation theory for χ⁽²⁾, the Raman tensors and the Born charges, and r²SCAN+rVV10 finite displacements for the vibrations at Γ, in a clamped cell at 0 K and at low optical frequency", "program": "The DFT code, with our own scripts for combining those by Veithen, Gonze and Ghosez's formula", "known_error": "In our tests of χ⁽²⁾, from which the electrons' part follows, on CdTe, ZnGeP₂, GaAs and ZnO, whose gaps in r²SCAN are under 1.5 eV, the largest entries were 1.2, 1.2, 1.35 and 3.2 times those measured with infrared light (ZnO's by Zu et al., arXiv:2304.14532), and a smaller entry was far rougher."}, "notes": ["The electrons' response keeps r²SCAN's own gap, which is about 1.1 eV on its k-mesh, though a mesh can miss the band edges. The electrons' part of r doesn't rest on the vibrations, and is given for its own best directions.", "The values leave out spin–orbit coupling.", "The remaining notes are on the crystal's structure and ground state.", "r²SCAN+rVV10 puts Cu's and Ag's filled d levels too high, so such a compound's gap is typically 0.6 to 1.1 eV too narrow, and can close."], "structure": {"cell": {"a": 6.054, "c": 11.974}, "sites": [["Ag", "2a", 0, 0, 0], ["Ag", "2c", 0, 0.5, 0.25], ["Ga", "2b", 0, 0, 0.5], ["Sb", "2d", 0, 0.5, 0.75], ["Se", "8g", 0.2224, 0.2441, 0.3869]], "relaxed_in": "r²SCAN+rVV10", "starting_structure": "a calculated one from the Alexandria database"}, "values": {"largest_r_pm_per_V": null, "largest_n3r_pm_per_V": null, "largest_n3r_over_the_permittivity_along_the_field_pm_per_V": null, "largest_electrons_part_pm_per_V": 3.07, "refractive_indices_for_light_polarised": {"across c": 3.021, "along c": 3.108}}, "ground_state": {"method": "r²SCAN+rVV10", "program": "dft", "energy_above_hull_meV_per_atom": 125, "magnetic_order": "none"}, "notes_on_the_results": {"notes": ["No r is given. A polar vibration, at 19i cm⁻¹, is too near zero to tell whether the crystal would distort, since for such a vibration a real frequency under 20 cm⁻¹ can't be told from an imaginary one. That vibration's kinetic energy is 52% Ag and 39% Se."]}, "run_times": {"this_property": ["r²SCAN DFPT Raman tensors and χ⁽²⁾ with their ground state (8 atoms, 4×4×4 k-mesh, 6×6×6 k-mesh for the density and further k-points of its own for the field's response): 4.3 min on 16 vCPUs (Intel Xeon).", "r²SCAN+rVV10 finite-difference Γ-point phonons with their ground state, 2 runs (8 atoms): 1.8 min (5×5×5 k-mesh) and 6.6 min (432 k-points) on 16 vCPUs (Intel Xeon).", "r²SCAN DFPT permittivity and Born charges with their ground state (8 atoms, 5×5×5 k-mesh, further k-points of its own for the field's response): 52 s on 16 vCPUs (Intel Xeon).", "Together these used 3.6 vCPU-hours."]}}